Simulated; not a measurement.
{"formula": "C10H13ClN2O4", "space_group": "P2_1", "property": "electric field gradients and quadrupole couplings", "method": {"name": "r²SCAN+rVV10", "program": "dft", "known_error": "In our tests on 74 crystals, 83 quadrupole couplings of various elements lay typically 10% from the measured ones, and within 25% four times in five, though small ones can be far off."}, "notes": ["The gradients are for atoms at rest. Vzz is the tensor's principal value of largest size. A coupling is the size of eQVzz/h, for the isotope's tabulated quadrupole moment Q (Stone, IAEA, INDC(NDS)-0833, 2021). A site's number counts its element's sites in the structure's order.", "Our tests had no ²H, and no ¹⁴N in a molecule. Where water or a CH₃, NH₃ or NH₄ group turns, a measured coupling is an average, and can be far smaller.", "The remaining notes are on the crystal's structure and ground state.", "In a crystal of molecules, the gap in r²SCAN+rVV10 was typically 35 to 45% narrower than by G₀W₀ in our tests."], "caution": "Some of these results are doubtful; see the notes after them.", "values": {"sites": {"C1": {"Vzz_1e21_V_per_m2": 3.38, "asymmetry": 0.29}, "C2": {"Vzz_1e21_V_per_m2": 3.38, "asymmetry": 0.24}, "C3": {"Vzz_1e21_V_per_m2": 3.24, "asymmetry": 0.47}, "C4": {"Vzz_1e21_V_per_m2": 2.81, "asymmetry": 0.04}, "C5": {"Vzz_1e21_V_per_m2": 3.39, "asymmetry": 0.91}, "C6": {"Vzz_1e21_V_per_m2": 1.29, "asymmetry": 0.95}, "C7": {"Vzz_1e21_V_per_m2": 2.82, "asymmetry": 0.02}, "C8": {"Vzz_1e21_V_per_m2": -2.98, "asymmetry": 0.8}, "C9": {"Vzz_1e21_V_per_m2": 3.39, "asymmetry": 0.27}, "C10": {"Vzz_1e21_V_per_m2": 5.44, "asymmetry": 0.07}, "H1": {"Vzz_1e21_V_per_m2": 2.89, "asymmetry": 0.04, "isotope": "2H", "quadrupole_coupling_size_MHz": 0.2, "highest_NQR_line_MHz": 0.152}, "H2": {"Vzz_1e21_V_per_m2": 2.69, "asymmetry": 0.05, "isotope": "2H", "quadrupole_coupling_size_MHz": 0.186, "highest_NQR_line_MHz": 0.142}, "H3": {"Vzz_1e21_V_per_m2": 2.82, "asymmetry": 0.05, "isotope": "2H", "quadrupole_coupling_size_MHz": 0.195, "highest_NQR_line_MHz": 0.149}, "H4": {"Vzz_1e21_V_per_m2": 2.62, "asymmetry": 0.04, "isotope": "2H", "quadrupole_coupling_size_MHz": 0.181, "highest_NQR_line_MHz": 0.138}, "H5": {"Vzz_1e21_V_per_m2": 2.71, "asymmetry": 0.11, "isotope": "2H", "quadrupole_coupling_size_MHz": 0.188, "highest_NQR_line_MHz": 0.146}, "H6": {"Vzz_1e21_V_per_m2": 2.62, "asymmetry": 0.02, "isotope": "2H", "quadrupole_coupling_size_MHz": 0.181, "highest_NQR_line_MHz": 0.137}, "H7": {"Vzz_1e21_V_per_m2": 2.81, "asymmetry": 0.07, "isotope": "2H", "quadrupole_coupling_size_MHz": 0.194, "highest_NQR_line_MHz": 0.149}, "H8": {"Vzz_1e21_V_per_m2": 2.78, "asymmetry": 0.07, "isotope": "2H", "quadrupole_coupling_size_MHz": 0.192, "highest_NQR_line_MHz": 0.148}, "H9": {"Vzz_1e21_V_per_m2": 2.57, "asymmetry": 0.06, "isotope": "2H", "quadrupole_coupling_size_MHz": 0.177, "highest_NQR_line_MHz": 0.136}, "H10": {"Vzz_1e21_V_per_m2": 2.64, "asymmetry": 0.03, "isotope": "2H", "quadrupole_coupling_size_MHz": 0.183, "highest_NQR_line_MHz": 0.138}, "H11": {"Vzz_1e21_V_per_m2": 2.63, "asymmetry": 0.11, "isotope": "2H", "quadrupole_coupling_size_MHz": 0.182, "highest_NQR_line_MHz": 0.142}, "H12": {"Vzz_1e21_V_per_m2": 2.79, "asymmetry": 0.04, "isotope": "2H", "quadrupole_coupling_size_MHz": 0.193, "highest_NQR_line_MHz": 0.146}, "H13": {"Vzz_1e21_V_per_m2": 2.77, "asymmetry": 0.11, "isotope": "2H", "quadrupole_coupling_size_MHz": 0.191, "highest_NQR_line_MHz": 0.149}, "O1": {"Vzz_1e21_V_per_m2": -14.3, "asymmetry": 0.02, "isotope": "17O", "quadrupole_coupling_size_MHz": 8.86, "highest_NQR_line_MHz": 2.66}, "O2": {"Vzz_1e21_V_per_m2": -22.2, "asymmetry": 0.68, "isotope": "17O", "quadrupole_coupling_size_MHz": 13.7, "highest_NQR_line_MHz": 3.82}, "O3": {"Vzz_1e21_V_per_m2": 15.1, "asymmetry": 0.36, "isotope": "17O", "quadrupole_coupling_size_MHz": 9.32, "highest_NQR_line_MHz": 2.73}, "O4": {"Vzz_1e21_V_per_m2": -22.2, "asymmetry": 0.67, "isotope": "17O", "quadrupole_coupling_size_MHz": 13.8, "highest_NQR_line_MHz": 3.85}, "N1": {"Vzz_1e21_V_per_m2": 2.55, "asymmetry": 0.11, "isotope": "14N", "quadrupole_coupling_size_MHz": 1.26, "highest_NQR_line_MHz": 0.98}, "N2": {"Vzz_1e21_V_per_m2": -2.53, "asymmetry": 0.07, "isotope": "14N", "quadrupole_coupling_size_MHz": 1.25, "highest_NQR_line_MHz": 0.961}, "Cl": {"Vzz_1e21_V_per_m2": 1.67, "asymmetry": 0.96, "Vzz_axis": "at 21° to the line to its nearest atom, an H", "isotope": "35Cl", "quadrupole_coupling_size_MHz": 3.3, "highest_NQR_line_MHz": 1.89}}}, "structure": {"cell": {"a": 4.719, "b": 8.148, "c": 15.039, "beta": 97.14}, "sites": [["C", "2a", 0.0117, 0, 0.2859], ["C", "2a", 0.0082, 0.5933, 0.5627], ["C", "2a", 0.0663, 0.5951, 0.875], ["C", "2a", 0.1051, 0.1047, 0.357], ["C", "2a", 0.103, 0.7748, 0.8531], ["C", "2a", 0.1366, 0.0113, 0.1993], ["C", "2a", 0.1997, 0.3837, 0.7041], ["C", "2a", 0.2179, 0.4766, 0.5547], ["C", "2a", 0.3172, 0.3711, 0.6245], ["C", "2a", 0.3411, 0.9594, 0.7684], ["H", "2a", 0.0613, 0.1716, 0.4938], ["H", "2a", 0.147, 0.9701, 0.0308], ["H", "2a", 0.1086, 0.6038, 0.0129], ["H", "2a", 0.1798, 0.8881, 0.1754], ["H", "2a", 0.1409, 1.0007, 0.7311], ["H", "2a", 0.2087, 0.1709, 0.0321], ["H", "2a", 0.2706, 0.1943, 0.3497], ["H", "2a", 0.2731, 0.3035, 0.7599], ["H", "2a", 0.2716, 0.5318, 0.8834], ["H", "2a", 0.3385, 0.0784, 0.2087], ["H", "2a", 0.4051, 0.0396, 0.8253], ["H", "2a", 0.4811, 0.2816, 0.6157], ["H", "2a", 0.5071, 0.9516, 0.7246], ["O", "2a", 0.047, 0.3831, 0.1235], ["O", "2a", 0.2327, 0.5505, 0.4072], ["O", "2a", 0.3057, 0.7938, 0.8004], ["O", "2a", 0.4698, 0.8653, 0.5352], ["N", "2a", 0.0528, 0.0831, 0.0388], ["N", "2a", 0.335, 0.4635, 0.4701], ["Cl", "2a", 0.4807, 0.7764, 0.0479]], "relaxed_in": "r²SCAN+rVV10", "starting_structure": "a measured one from the Crystallography Open Database"}, "ground_state": {"method": "r²SCAN+rVV10", "program": "dft", "energy_above_hull_meV_per_atom": 299, "magnetic_order": "none"}, "notes_on_the_results": {"notes": ["By Löwdin's projections, Cl's p orbital along the axis of Vzz holds 1.87 electrons, and the two across it 1.92 each on average. These counts move charge from anions to cations, so they compare only between sites with like neighbours, and to about 0.03 electron. In our tests an imbalance of under 0.2 electron followed the gradient poorly.", "Where the asymmetry is near 1, Vzz's sign and axis say little.", "The remaining notes are on the crystal's structure and ground state.", "Its volume ends 6% smaller than in the measured structure from which it began. The calculation leaves out thermal and zero-point expansion."]}, "run_times": {"this_property": ["r²SCAN+rVV10 single point with electric field gradients (60 atoms, 72 k-points): 18 s on 16 vCPUs (AMD EPYC).", "r²SCAN+rVV10 single point (60 atoms, 72 k-points): 43 s on 16 vCPUs (AMD EPYC).", "Together these used 16 vCPU-minutes."]}}